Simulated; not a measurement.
{"formula": "RbCuPdSe5", "space_group": "P2_1/m", "property": "refractive index and optical absorption", "method": {"name": "r²SCAN by independent particles, moved to HSE06's gap, without excitons, local fields, phonons or spin–orbit coupling", "program": "dft", "known_error": "In our tests on 54 crystals with direct gaps over 1.2 eV, it missed the refractive index measured below the gap by 3% on average, while Abbe numbers were about a quarter too high, and absorption near the edge was often only half the measured."}, "notes": ["The onsets share the error of HSE06's gap. In our tests on nine compounds of Pd, Pt or Ir without moments, none an oxide, fluoride or chloride, HSE06 missed the measured gap by 0.3 eV on average, either way.", "Coordinates of k are in the reciprocal axes of the conventional cell.", "The remaining notes are on the crystal's structure and ground state.", "r²SCAN puts Cu's and Ag's filled d levels too high, so such a compound's gap is typically 0.6 to 1.1 eV too narrow, and can close."], "structure": {"cell": {"a": 6.32, "b": 7.33, "c": 9.17, "beta": 102.49}, "sites": [["Rb", "2e", 0.2376, 0.25, 0.4496], ["Cu", "2e", 0.3942, 0.25, 0.8918], ["Pd", "2a", 0, 0, 0], ["Se", "2e", 0.5389, 0.25, 0.1538], ["Se", "2e", 0.7745, 0.25, 0.8645], ["Se", "2e", 0.788, 0.25, 0.6102], ["Se", "4f", 0.1937, 0.5094, 0.792]], "relaxed_in": "r²SCAN", "starting_structure": "a measured one from the Crystallography Open Database"}, "values": {"refractive_index_at_long_wavelengths": 2.93, "electronic_permittivity": 8.59, "refractive_index_at_589_nm": 4.02, "refractive_index_at_589_nm_by_polarisation": {"at 28° from a": 3.42, "at 40° from c": 4.19, "along b": 4.43}, "birefringence_at_long_wavelengths": 0.176, "birefringence_at_589_nm": 1.009, "abbe_number": null, "onset_of_direct_absorption_at_1_per_μm_eV": 1.85, "onset_above_band_gap_eV": 0.08, "onset_of_direct_absorption_at_10_per_μm_eV": 2.05, "direct_absorption_at_589_nm_per_μm": 13, "efficiency_of_an_ideal_solar_cell_0.5_μm_thick_by_direct_absorption_percent": 24.6}, "ground_state": {"method": "r²SCAN", "program": "dft", "energy_above_hull_meV_per_atom": 0, "magnetic_order": "none"}, "notes_on_the_results": {"notes": ["Every transition is moved up by 0.67 eV, which makes the least direct gap 1.85 eV, as in HSE06. The band gap in HSE06 is 1.77 eV, and without phonons nothing is absorbed between the two.", "The transition across r²SCAN's least direct gap, at the zone-boundary point k = (0.5, 0, 0), is weak: its Kane energy 2|p|²/m is 0.93 eV, as a mean over polarisations. The first transition at that point whose mean Kane energy is 1 eV or more lies 1.01 eV higher.", "Some polarisation reaches 1 per μm at 1.85 eV, and at 2.04 eV all of them do, a spread of 0.19 eV. The first polarisation lies along a and the last along b, 90° apart.", "Up to 9 eV, the mean ε₂, smoothed, has peaks of 11 at 2.4 eV, 9.3 at 3.6 eV and 5.7 at 6.0 eV.", "Light of 589 nm lies above the direct gap, so the index there is the real part of a complex one, which we haven't tested and which can change fast with the wavelength. The mean index doesn't rise from 656 nm to 486, where it is 3.85 and 3.25, so it has no Abbe number.", "Sunlight (AM1.5G) offers 20.3 mA/cm² above the band gap of 1.77 eV, of which a film 500 nm thick on a mirror, with no reflection at its front, absorbs 18.2 by direct transitions. With only the radiative loss of a perfect absorber with that gap, a film's efficiency would be 24.6%."]}, "run_times": {"this_property": ["HSE06 single point with band energies, 2 runs (16 atoms, 36 k-points): 44 s (bands at 1 k-point) and 76 s (bands at 11 k-points) on 16 vCPUs (AMD EPYC).", "r²SCAN single point with independent-particle optics, 2 runs (16 atoms, 40 k-points): 77 s (1 k-point for the optics, 35 empty bands) and 57 min (85 empty bands) on 4 vCPUs (AMD EPYC).", "Together these used 4.4 vCPU-hours."]}}